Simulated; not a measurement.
{"formula": "SrCuZn", "space_group": "C2/m", "property": "plasma frequency and Fermi velocity", "method": {"name": "r²SCAN", "program": "The DFT code and BoltzTraP2 26.3.1", "known_error": "In our tests on 28 metals, its plasma frequencies missed the measured ones by 13% in the median and were mostly too high, most of all in the magnets Fe and FeSn, at 1.7 and 2.6 times the measured."}, "notes": ["BoltzTraP2 interpolated the bands from 1150 irreducible k-points. The sums over the Fermi surface are at 300 K, without spin–orbit coupling. The plasma frequency is Drude's, unscreened. All electrons are taken to have one mean free path λ, which isn't calculated. Correlations that make electrons heavier are left out."], "caution": "The crystal's structure or ground state is in some doubt; see the notes after the results.", "values": {"plasma_frequency_eV": 4.21, "rms_fermi_velocity_1e5_m_per_s": 5.15, "resistivity_times_mean_free_path_1e-16_ohm_m2": 16.0, "lowest_plasma_frequency_eV": 2.8, "highest_plasma_frequency_eV": 4.89, "resistivity_times_mean_free_path_along_best_axis_1e-16_ohm_m2": 12.3, "resistivity_times_mean_free_path_along_worst_axis_1e-16_ohm_m2": 32.1}, "structure": {"cell": {"a": 11.105, "b": 4.155, "c": 7.213, "beta": 125.3}, "sites": [["Sr", "4i", 0.0703, 0, 0.3005], ["Cu", "4i", 0.3681, 0, 0.3152], ["Zn", "4i", 0.2775, 0, 0.9021]], "relaxed_in": "r²SCAN", "starting_structure": "a guess, made by putting other elements into a known structure and scaling its cell"}, "ground_state": {"method": "r²SCAN", "program": "dft", "energy_above_hull_meV_per_atom": 36, "magnetic_order": "none"}, "notes_on_the_results": {"notes": ["The plasma frequency is 4.89 eV along b, 4.64 at 14° from the normal to the ab plane and 2.80 at 14° from a, with a root mean square of 4.21. On their own k-mesh, these sums have 0.58 states per eV and atom at the Fermi level.", "The resistivity times λ is 12.3 × 10⁻¹⁶ Ω m² along b, 13.3 at 15° from the normal to the ab plane and 32.1 at 15° from a, with a harmonic mean of 16.0.", "The remaining notes are on the crystal's structure and ground state.", "The crystal's relaxation moved far from the starting structure.", "Another structure of this formula, one from Alexandria in space group P-6m2, lies 6 meV per atom below the crystal."]}, "run_times": {"this_property": ["r²SCAN single point with band energies, 5 runs (6 atoms, 360 k-points): from 7 s (bands at 457 k-points) to 12 s (bands at 164 k-points) on 16 vCPUs, summing to 45 s.", "BoltzTraP2, band interpolation and Boltzmann transport, 3 runs (6 atoms, 4 bands): from 5 s (164 irreducible k-points) to 8 s (1,150 irreducible k-points) on 4 vCPUs (Intel Xeon), summing to 19 s.", "Together these used 13 vCPU-minutes."]}}